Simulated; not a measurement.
{"formula": "Sr2Zn3Al5", "space_group": "Ibam", "property": "relaxed structure and formation energy", "method": {"name": "r²SCAN", "program": "dft", "known_error": "On alloys and other crystals with few anions or none in our tests, it missed measured formation enthalpies by 0.05 eV per atom and volumes by 1.5% on average. Its competing phases and elements may have used any of our builds. Put on one zero, their energies agreed within 0.13 meV per atom in nine of ten, but about one magnetic run in fifty ended in another state."}, "notes": ["A learned potential took the relaxation's first steps, and DFT finished it. No distortion of lower symmetry was looked for, except any that an order of spins or orbitals brings, so the crystal may be unstable against one.", "The hull is built from a list of measured and predicted phases of these elements, in the same method. Most of those were relaxed by a learned potential and then loosely by DFT, which in a few left the potential's cell as it was.", "The states at the Fermi level are averaged over about 0.1 eV.", "A label such as Zn1 counts that element's sites, in the structure's order.", "The formation energy is relative to fcc Sr (ferromagnetic in r²SCAN, unlike the real metal; the moments lower that metal by about 8 meV per Sr atom), hcp Zn and fcc Al.", "Our list of phases has no other structure of this formula, so none was compared."], "structure": {"cell": {"a": 11.264, "b": 12.185, "c": 6.072}, "sites": [["Sr", "8j", 0.248, 0.126, 0], ["Zn", "4a", 0, 0, 0.25], ["Zn", "8j", 0.1378, 0.378, 0], ["Al", "4b", 0.5, 0, 0.25], ["Al", "8g", 0, 0.2566, 0.25], ["Al", "8j", 0.1334, 0.8769, 0]], "relaxed_in": "r²SCAN", "before_relaxation": {"source": "a calculated one from the Alexandria database", "space_group": "Ibam", "cell": {"a": 11.266, "b": 12.298, "c": 6.136}, "sites": [["Sr", "8j", 0.2465, 0.1259, 0], ["Zn", "4a", 0, 0, 0.25], ["Zn", "8j", 0.1386, 0.3783, 0], ["Al", "4b", 0.5, 0, 0.25], ["Al", "8g", 0, 0.2572, 0.25], ["Al", "8j", 0.1323, 0.8752, 0]]}}, "values": {"formation_energy_eV_per_atom": -0.305, "energy_above_hull_meV_per_atom": 17, "cohesive_energy_eV_per_atom": 2.9, "band_gap_eV": 0.0, "states_at_fermi_level_per_eV_per_atom": 0.34, "unenhanced_sommerfeld_coefficient_mJ_per_K2_per_mol_of_atoms": 0.81, "density_g_per_cm3": 4.04, "volume_Å3_per_atom": 20.83, "magnetic_order": "none", "dimensions_of_bonding": 3, "is_polar": false, "nearest_neighbours_Å": {"Zn–Al": 2.58, "Sr–Zn": 3.28}, "neighbours": {"Sr": "6 Zn at 3.28 to 3.53 Å and 10 Al at 3.30 to 3.57 Å", "Zn1": "6 Al (4 at 2.61 and 2 at 3.13 Å), 2 Zn at 3.04 Å and 4 Sr at 3.53 Å [distorted cuboctahedron]", "Zn2": "5 Al (1 at 2.58 and 4 at 2.63 Å) and 4 Sr (1 at 3.28, 2 at 3.30 and 1 at 3.31 Å)", "Al1": "4 Zn at 2.63 Å, 4 Al (2 at 2.97 and 2 at 3.04 Å) and 4 Sr at 3.57 Å [distorted cuboctahedron]", "Al2": "3 Zn (2 at 2.63 and 1 at 3.13 Å), 5 Al (2 at 2.68, 1 at 2.97 and 2 at 3.04 Å) and 4 Sr (2 at 3.52 and 2 at 3.56 Å) [distorted cuboctahedron]", "Al3": "3 Zn (1 at 2.58 and 2 at 2.61 Å), 2 Al at 2.68 Å and 4 Sr (3 at 3.30 and 1 at 3.34 Å)"}, "lowest_mixture_of_other_formulas": [{"formula": "SrZnAl3", "space_group": "I4mm", "share_of_atoms": 0.5, "formation_energy_eV_per_atom": -0.316, "structure_is_by_analogy": true}, {"formula": "SrZn2Al2", "space_group": "I4/mmm", "share_of_atoms": 0.5, "formation_energy_eV_per_atom": -0.329, "structure_is_by_analogy": true}], "energy_above_that_mixture_meV_per_atom": 17}, "notes_on_the_results": {"notes": ["The relaxed crystal is itself among the listed phases, one from Alexandria.", "No lower state came from starting with parallel spins."]}, "run_times": {"relaxation_and_ground_state": ["The learned potential PET-MAD, first guess at the structure, which DFT may not use (20 atoms): 13 s on 4 vCPUs (AMD EPYC).", "r²SCAN single point, 2 runs (20 atoms): 17 s (96 k-points, light settings) and 29 s (24 k-points, spin-polarised) on 4 vCPUs (AMD EPYC).", "r²SCAN single point, 3 runs (20 atoms): from 12 s to 15 s (both of those: 96 k-points, spin-polarised, light settings) on 16 vCPUs (AMD EPYC), summing to 41 s.", "r²SCAN relaxation (20 atoms, 96 k-points, 6 steps): 13 s on 16 vCPUs (AMD EPYC).", "r²SCAN single point with band energies (20 atoms, 144 k-points, bands at 117 k-points): 22 s on 16 vCPUs (AMD EPYC).", "Together these used 24 vCPU-minutes."]}}